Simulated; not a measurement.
{"material": "amorphous Ba₀.₆Al₀.₄O₁.₂ on InGaAs₂", "family": "amorphous insulators on silicon, germanium and other cubic channels", "design": {"channel": "InGaAs2", "host": "Ba", "guest": "Al", "share": 0.4, "nitrogen": 0}, "what": "one periodic stack of amorphous Ba₀.₆Al₀.₄O₁.₂ and InGaAs₂(001), with two interfaces", "formula": "Al26Ba39Ga24In24As40O90", "method": "A stack is periodic, with two abrupt interfaces on InGaAs₂(001), and has no native oxide, interlayer, hydrogen or fixed charge. Both of the channel's faces end in Ga and In. The insulator has just enough extra anions to take the electrons of the faces' cut bonds. The channel is an unstrained, ordered cell of eight atoms, and not a random alloy. The insulator was melted and quenched between the faces by the learned potential PET-MAD, with every mass set to 25 u, under restraints that keep the channel whole, its back bonds free of anions, the anions apart and the film unpolarised. Then r²SCAN relaxed it for up to about eight steps at one k-point, with the channel's inner planes held, and lined up the two sides by the potentials at their atoms. The insulator's edges are medians over 6 cells of the glass alone, which PET-MAD quenched and r²SCAN relaxed. They are from PBE0 with 1/ε∞ of exact exchange, in one snapshot of PET-MAD's zero-point and 300 K vibrations. The channel's edges are HSE06's at r²SCAN's lattice, with the valence edge raised as spin–orbit coupling raises r²SCAN's. The code is our DFT code, but for the channel's lattice and spin–orbit shift and the glass's ε∞, which are VASP's.", "check_against_measurements": {"summary": "This method failed its check, against internal photoemission from one group on 12 channels and photoemission from seven groups on silicon. Between channels, a change in the insulator's conduction edge over the channel's valence edge was 0.68 eV off (root mean square), where 0.5 was allowed and predicting no change gives 0.70. A change of insulator was 0.69 eV off for electrons, against 0.64, and 0.87 for holes, against 0.92. Without silica, both were about twice as far off as predicting no change. Against internal photoemission, the conduction edges of insulators other than silica lay 0.5 eV too low on silicon, on average, and 0.5 eV too high on germanium. Barriers for holes were 0.7 eV too high on average, and Al₂O₃'s and HfO₂'s on silicon 0.9 to 2.3 eV too high. Nine of the alloy channels weren't compared, SiGe among them. The channel's gap, which the barrier for electrons subtracts, is unchecked, as are the density, the permittivity and the bonds.", "properties": {}}, "caveats": ["The potential feels no long-range field, and it sets where the ions near the interface end up, and so the interface's dipole. Melting eight pairs again in r²SCAN moved their mean barriers by up to 0.7 eV, and the standard errors leave that out.", "A stack has a gap if r²SCAN gives it over 0.3 eV at its one k-point. The others are averaged in, and the mean is unsound if they are the majority.", "By our own rule, a cell is partly crystallised if its cations' strongest Bragg peak is over half a perfect crystal's. Glassy ones have 0.15 to 0.4 of it, and some lie between.", "The hybrid's gaps of these glasses can miss those of real films by about 2 eV either way. Silica's is 9.9 eV against a measured 8.9 (Afanas'ev and Stesmans, 2000)."], "this_stack": {"electron_barrier_ev": 3.33, "hole_barrier_ev": 1.507, "r2scan_gap_at_one_k_point_ev": 0.625}, "mean_of_all_stacks": {"electron_barrier_ev": 2.666, "hole_barrier_ev": 2.172, "percent_with_a_gap": 100.0}, "partly_crystallised": false, "strongest_bragg_peak_of_the_cations": 0.126, "mean_atom_of_the_channel_faces": {"bonds_to_insulator_anions": 1.75, "bonds_to_insulator_cations": 0.062, "bonds_along_the_face": 0.0, "share_with_under_four_bonds": 0.25}, "largest_force_left_ev_angstrom": 1.818, "quench_ps": 13.8, "structure_from_learned_potential": {"lattice_angstrom": [[11.782, 0.0, 0.0], [0.0, 11.782, 0.0], [0.0, 0.0, 38.124]], "sites_fractional": [["Ga", 0.0197, 0.0139, 0.3833], ["In", 0.2373, 0.2343, 0.3883], ["Ga", 0.9782, 0.4754, 0.3888], ["In", 0.2702, 0.7904, 0.3855], ["Ga", 0.4981, 0.9995, 0.3798], ["In", 0.8095, 0.3231, 0.3915], ["Ga", 0.5185, 0.5381, 0.3854], ["In", 0.7295, 0.7479, 0.3896], ["As", 0.1189, 0.3773, 0.3498], ["As", 0.3911, 0.1414, 0.3466], ["As", 0.1169, 0.8777, 0.3451], ["As", 0.3838, 0.6394, 0.3475], ["As", 0.6258, 0.3853, 0.3504], ["As", 0.8832, 0.1393, 0.3516], ["As", 0.6199, 0.8749, 0.3445], ["As", 0.8885, 0.6349, 0.3528], ["Ga", 0.0022, 0.2508, 0.3104], ["In", 0.2561, 0.0068, 0.3092], ["Ga", 0.0002, 0.7496, 0.3096], ["In", 0.2532, 0.5035, 0.3105], ["Ga", 0.511, 0.2617, 0.3094], ["In", 0.7576, 0.0087, 0.3103], ["Ga", 0.502, 0.7526, 0.3078], ["In", 0.7573, 0.5089, 0.3106], ["As", 0.1151, 0.125, 0.2704], ["As", 0.385, 0.375, 0.2704], ["As", 0.1151, 0.625, 0.2704], ["As", 0.385, 0.875, 0.2704], ["As", 0.6151, 0.125, 0.2704], ["As", 0.885, 0.375, 0.2704], ["As", 0.6151, 0.625, 0.2704], ["As", 0.885, 0.875, 0.2704], ["Ga", 0.0, 0.0, 0.2318], ["In", 0.25, 0.25, 0.2318], ["Ga", 0.0, 0.5, 0.2318], ["In", 0.25, 0.75, 0.2318], ["Ga", 0.5, 0.0, 0.2318], ["In", 0.75, 0.25, 0.2318], ["Ga", 0.5, 0.5, 0.2318], ["In", 0.75, 0.75, 0.2318], ["As", 0.1151, 0.375, 0.1931], ["As", 0.385, 0.125, 0.1931], ["As", 0.1151, 0.875, 0.1931], ["As", 0.385, 0.625, 0.1931], ["As", 0.6151, 0.375, 0.1931], ["As", 0.885, 0.125, 0.1931], ["As", 0.6151, 0.875, 0.1931], ["As", 0.885, 0.625, 0.1931], ["Ga", 0.0, 0.25, 0.1545], ["In", 0.25, 0.0, 0.1545], ["Ga", 0.0, 0.75, 0.1545], ["In", 0.25, 0.5, 0.1545], ["Ga", 0.5, 0.25, 0.1545], ["In", 0.75, 0.0, 0.1545], ["Ga", 0.5, 0.75, 0.1545], ["In", 0.75, 0.5, 0.1545], ["As", 0.1151, 0.125, 0.1159], ["As", 0.385, 0.375, 0.1159], ["As", 0.1151, 0.625, 0.1159], ["As", 0.385, 0.875, 0.1159], ["As", 0.6151, 0.125, 0.1159], ["As", 0.885, 0.375, 0.1159], ["As", 0.6151, 0.625, 0.1159], ["As", 0.885, 0.875, 0.1159], ["Ga", 0.9983, 0.0039, 0.0789], ["In", 0.2521, 0.2498, 0.0743], ["Ga", 0.0016, 0.4988, 0.0784], ["In", 0.2535, 0.7446, 0.0777], ["Ga", 0.5008, 0.0039, 0.0758], ["In", 0.7525, 0.2483, 0.0746], ["Ga", 0.501, 0.499, 0.076], ["In", 0.7451, 0.753, 0.0761], ["As", 0.1133, 0.3846, 0.037], ["As", 0.3869, 0.1243, 0.0334], ["As", 0.1163, 0.8811, 0.0444], ["As", 0.3832, 0.6195, 0.0372], ["As", 0.623, 0.3839, 0.0367], ["As", 0.8932, 0.1195, 0.0371], ["As", 0.6153, 0.8803, 0.0367], ["As", 0.8838, 0.6193, 0.0387], ["Ga", 0.9875, 0.2677, 0.9992], ["In", 0.2871, 0.9389, 0.0031], ["Ga", 0.0151, 0.7427, 0.0087], ["In", 0.2229, 0.5276, 0.9951], ["Ga", 0.5366, 0.233, 0.9984], ["In", 0.7498, 0.0051, 0.9965], ["Ga", 0.4581, 0.7888, 0.0023], ["In", 0.786, 0.4799, 0.9952], ["O", 0.4754, 0.3333, 0.4886], ["O", 0.4506, 0.027, 0.5536], ["Ba", 0.6255, 0.5292, 0.4798], ["O", 0.5916, 0.604, 0.8934], ["O", 0.7713, 0.015, 0.5109], ["O", 0.6484, 0.2656, 0.5744], ["Ba", 0.7904, 0.04, 0.4451], ["Ba", 0.6341, 0.6453, 0.6434], ["O", 0.3827, 0.1094, 0.4862], ["Ba", 0.3812, 0.4791, 0.5417], ["Ba", 0.5194, 0.7088, 0.7372], ["Ba", 0.7213, 0.2483, 0.93], ["O", 0.1279, 0.4995, 0.6999], ["O", 0.6136, 0.6331, 0.4098], ["O", 0.0294, 0.4895, 0.9209], ["O", 0.6443, 0.1352, 0.9828], ["O", 0.8885, 0.4731, 0.7197], ["Al", 0.3106, 0.7657, 0.6736], ["O", 0.7517, 0.2886, 0.4419], ["Ba", 0.0749, 0.0646, 0.9085], ["O", 0.9726, 0.945, 0.4232], ["Ba", 0.5203, 0.8476, 0.4489], ["O", 0.5022, 0.8728, 0.7788], ["Ba", 0.2812, 0.3928, 0.7648], ["O", 0.8612, 0.3318, 0.9807], ["O", 0.8291, 0.3627, 0.8238], ["Ba", 0.1357, 0.032, 0.4641], ["O", 0.0952, 0.8143, 0.4941], ["O", 0.2094, 0.0777, 0.5343], ["O", 0.4872, 0.7433, 0.959], ["Ba", 0.2581, 0.5049, 0.4478], ["Al", 0.668, 0.1342, 0.8258], ["Al", 0.1091, 0.3084, 0.8483], ["Al", 0.8601, 0.795, 0.6], ["O", 0.7453, 0.8193, 0.4386], ["O", 0.4011, 0.8577, 0.8552], ["O", 0.7953, 0.1424, 0.7061], ["O", 0.1892, 0.6885, 0.6562], ["O", 0.2343, 0.3194, 0.8244], ["Ba", 0.4503, 0.2157, 0.6021], ["Al", 0.9671, 0.5327, 0.8807], ["Ba", 0.8383, 0.7691, 0.7328], ["O", 0.7208, 0.4459, 0.6261], ["O", 0.0067, 0.2711, 0.7003], ["Al", 0.0722, 0.7892, 0.8786], ["O", 0.7651, 0.0771, 0.7954], ["O", 0.9579, 0.8712, 0.8962], ["O", 0.1397, 0.894, 0.8528], ["Ba", 0.5018, 0.5271, 0.9529], ["O", 0.8613, 0.7526, 0.6439], ["O", 0.1513, 0.6895, 0.9863], ["O", 0.0416, 0.4421, 0.851], ["O", 0.2861, 0.4642, 0.9496], ["O", 0.7508, 0.1755, 0.8625], ["O", 0.1965, 0.5057, 0.5694], ["Al", 0.942, 0.1288, 0.6959], ["Ba", 0.2941, 0.2333, 0.9441], ["O", 0.9808, 0.8002, 0.9638], ["O", 0.8066, 0.9665, 0.9477], ["Al", 0.732, 0.6009, 0.9106], ["O", 0.4851, 0.4469, 0.7802], ["Ba", 0.4433, 0.895, 0.6123], ["O", 0.525, 0.7191, 0.5069], ["Ba", 0.9627, 0.5662, 0.7979], ["Ba", 0.9509, 0.7262, 0.4527], ["O", 0.0221, 0.0252, 0.7188], ["O", 0.7055, 0.4913, 0.5495], ["O", 0.562, 0.0302, 0.8349], ["Ba", 0.7137, 0.8135, 0.5297], ["Al", 0.5593, 0.3251, 0.7666], ["O", 0.0315, 0.1855, 0.4993], ["Ba", 0.9257, 0.054, 0.5581], ["O", 0.2981, 0.2733, 0.4376], ["O", 0.0444, 0.7359, 0.7148], ["Ba", 0.6065, 0.1581, 0.5226], ["O", 0.1677, 0.7474, 0.9118], ["O", 0.8586, 0.6818, 0.5685], ["O", 0.8213, 0.5457, 0.8782], ["O", 0.036, 0.5128, 0.4314], ["O", 0.6769, 0.5661, 0.7015], ["Ba", 0.0998, 0.2346, 0.6366], ["O", 0.2927, 0.9115, 0.6646], ["Ba", 0.7277, 0.9881, 0.656], ["Al", 0.458, 0.9334, 0.8177], ["Al", 0.3931, 0.7536, 0.5247], ["O", 0.9462, 0.0848, 0.6509], ["O", 0.3889, 0.9077, 0.3995], ["Al", 0.2291, 0.7764, 0.4808], ["O", 0.0027, 0.2004, 0.8398], ["O", 0.7191, 0.5063, 0.9471], ["O", 0.3255, 0.0117, 0.8146], ["Al", 0.7491, 0.5016, 0.7365], ["Ba", 0.3923, 0.1955, 0.8436], ["O", 0.3319, 0.8787, 0.5006], ["O", 0.5004, 0.4416, 0.594], ["O", 0.0301, 0.6582, 0.8624], ["Ba", 0.2816, 0.4933, 0.6365], ["O", 0.1352, 0.1023, 0.4003], ["Ba", 0.2243, 0.5441, 0.8903], ["O", 0.9125, 0.2869, 0.9005], ["O", 0.0704, 0.2504, 0.9585], ["O", 0.583, 0.0456, 0.417], ["O", 0.2447, 0.3106, 0.5091], ["Ba", 0.558, 0.8225, 0.9022], ["O", 0.5883, 0.246, 0.8059], ["O", 0.9841, 0.8728, 0.5888], ["Ba", 0.1233, 0.7171, 0.5619], ["O", 0.238, 0.7419, 0.4363], ["O", 0.285, 0.7056, 0.7167], ["Ba", 0.1306, 0.8873, 0.7597], ["Al", 0.0329, 0.3405, 0.9217], ["Al", 0.0249, 0.4081, 0.7203], ["O", 0.2922, 0.66, 0.5026], ["O", 0.6913, 0.367, 0.7471], ["Ba", 0.9363, 0.3757, 0.4824], ["Al", 0.1464, 0.2143, 0.5283], ["Al", 0.279, 0.9502, 0.856], ["O", 0.7335, 0.8742, 0.5924], ["O", 0.4384, 0.7161, 0.6564], ["Al", 0.3493, 0.254, 0.4817], ["O", 0.9631, 0.4737, 0.5454], ["Ba", 0.6209, 0.032, 0.7476], ["Al", 0.6502, 0.4109, 0.5865], ["Al", 0.3437, 0.0228, 0.5224], ["O", 0.0623, 0.3994, 0.7642], ["O", 0.4468, 0.47, 0.421], ["O", 0.8282, 0.5954, 0.497], ["O", 0.954, 0.8223, 0.7868], ["O", 0.3076, 0.2714, 0.6492], ["Ba", 0.9052, 0.9602, 0.8303], ["O", 0.6591, 0.8643, 0.7069], ["O", 0.1511, 0.2956, 0.8944], ["Al", 0.0718, 0.4233, 0.5739], ["O", 0.7687, 0.74, 0.9226], ["O", 0.5351, 0.1039, 0.6514], ["O", 0.2812, 0.0629, 0.887], ["Al", 0.8703, 0.8403, 0.933], ["O", 0.4947, 0.2966, 0.9566], ["Al", 0.1521, 0.6477, 0.7008], ["Ba", 0.3666, 0.1221, 0.6918], ["Al", 0.839, 0.5587, 0.5428], ["Ba", 0.5324, 0.2628, 0.4247], ["Ba", 0.9065, 0.5382, 0.6521], ["Ba", 0.8815, 0.248, 0.7697], ["Ba", 0.0534, 0.8879, 0.66], ["Al", 0.1331, 0.7967, 0.9525], ["O", 0.0523, 0.4327, 0.6192], ["Ba", 0.6638, 0.3005, 0.6809], ["O", 0.0899, 0.2734, 0.5664], ["O", 0.3579, 0.7565, 0.568], ["O", 0.4878, 0.2398, 0.7351], ["O", 0.7565, 0.594, 0.7725], ["Al", 0.873, 0.2659, 0.8558], ["O", 0.1854, 0.9349, 0.959], ["Ba", 0.6602, 0.4898, 0.8278]]}, "structure_after_r2scan": {"lattice_angstrom": [[11.782, 0.0, 0.0], [0.0, 11.782, 0.0], [0.0, 0.0, 38.124]], "sites_fractional": [["Ga", 0.0192, 0.993, 0.3859], ["In", 0.2266, 0.2119, 0.3895], ["Ga", 0.9977, 0.4982, 0.3831], ["In", 0.282, 0.788, 0.3891], ["Ga", 0.4989, 0.9967, 0.3828], ["In", 0.7805, 0.2785, 0.3851], ["Ga", 0.5214, 0.531, 0.3851], ["In", 0.7151, 0.7518, 0.3933], ["As", 0.1179, 0.3669, 0.3497], ["As", 0.3863, 0.1331, 0.3475], ["As", 0.1244, 0.8688, 0.3467], ["As", 0.3871, 0.6371, 0.3485], ["As", 0.6179, 0.3768, 0.348], ["As", 0.8937, 0.1262, 0.3495], ["As", 0.6166, 0.8736, 0.3454], ["As", 0.8825, 0.6411, 0.3525], ["Ga", 0.0008, 0.2496, 0.3084], ["In", 0.2531, 0.0029, 0.3092], ["Ga", 0.0027, 0.749, 0.3095], ["In", 0.253, 0.5031, 0.3108], ["Ga", 0.5032, 0.2525, 0.3085], ["In", 0.7536, 0.0042, 0.3099], ["Ga", 0.5009, 0.7511, 0.3077], ["In", 0.7557, 0.5071, 0.3106], ["As", 0.1151, 0.125, 0.2704], ["As", 0.385, 0.375, 0.2704], ["As", 0.1151, 0.625, 0.2704], ["As", 0.385, 0.875, 0.2704], ["As", 0.6151, 0.125, 0.2704], ["As", 0.885, 0.375, 0.2704], ["As", 0.6151, 0.625, 0.2704], ["As", 0.885, 0.875, 0.2704], ["Ga", 0.0, 0.0, 0.2318], ["In", 0.25, 0.25, 0.2318], ["Ga", 0.0, 0.5, 0.2318], ["In", 0.25, 0.75, 0.2318], ["Ga", 0.5, 0.0, 0.2318], ["In", 0.75, 0.25, 0.2318], ["Ga", 0.5, 0.5, 0.2318], ["In", 0.75, 0.75, 0.2318], ["As", 0.1151, 0.375, 0.1931], ["As", 0.385, 0.125, 0.1931], ["As", 0.1151, 0.875, 0.1931], ["As", 0.385, 0.625, 0.1931], ["As", 0.6151, 0.375, 0.1931], ["As", 0.885, 0.125, 0.1931], ["As", 0.6151, 0.875, 0.1931], ["As", 0.885, 0.625, 0.1931], ["Ga", 0.0, 0.25, 0.1545], ["In", 0.25, 0.0, 0.1545], ["Ga", 0.0, 0.75, 0.1545], ["In", 0.25, 0.5, 0.1545], ["Ga", 0.5, 0.25, 0.1545], ["In", 0.75, 0.0, 0.1545], ["Ga", 0.5, 0.75, 0.1545], ["In", 0.75, 0.5, 0.1545], ["As", 0.1151, 0.125, 0.1159], ["As", 0.385, 0.375, 0.1159], ["As", 0.1151, 0.625, 0.1159], ["As", 0.385, 0.875, 0.1159], ["As", 0.6151, 0.125, 0.1159], ["As", 0.885, 0.375, 0.1159], ["As", 0.6151, 0.625, 0.1159], ["As", 0.885, 0.875, 0.1159], ["Ga", 0.9936, 0.0072, 0.0792], ["In", 0.2483, 0.2534, 0.0747], ["Ga", 0.0002, 0.4998, 0.0773], ["In", 0.256, 0.7425, 0.0781], ["Ga", 0.4983, 0.0022, 0.077], ["In", 0.7525, 0.2489, 0.0741], ["Ga", 0.5013, 0.4972, 0.0766], ["In", 0.7483, 0.751, 0.0769], ["As", 0.1128, 0.3859, 0.0358], ["As", 0.3849, 0.1243, 0.0344], ["As", 0.1064, 0.8719, 0.047], ["As", 0.3763, 0.6092, 0.0373], ["As", 0.6171, 0.3801, 0.0365], ["As", 0.8943, 0.1226, 0.0361], ["As", 0.6203, 0.8846, 0.0384], ["As", 0.8794, 0.6178, 0.0377], ["Ga", 0.987, 0.2712, 0.9966], ["In", 0.2402, 0.9813, 0.0066], ["Ga", 0.0103, 0.74, 0.0072], ["In", 0.2121, 0.5237, 0.9898], ["Ga", 0.528, 0.2347, 0.9962], ["In", 0.7479, 0.0127, 0.9958], ["Ga", 0.4912, 0.7558, 0.0096], ["In", 0.7767, 0.4781, 0.9945], ["O", 0.4432, 0.3127, 0.4912], ["O", 0.428, 0.0145, 0.5559], ["Ba", 0.6274, 0.5754, 0.4734], ["O", 0.5798, 0.6151, 0.8964], ["O", 0.704, 0.0092, 0.505], ["O", 0.6999, 0.2048, 0.5804], ["Ba", 0.7895, 0.0397, 0.4479], ["Ba", 0.6166, 0.5982, 0.6371], ["O", 0.3602, 0.0867, 0.4866], ["Ba", 0.3918, 0.4614, 0.5418], ["Ba", 0.5139, 0.6786, 0.7395], ["Ba", 0.7143, 0.2543, 0.9282], ["O", 0.1078, 0.4787, 0.6963], ["O", 0.6501, 0.5934, 0.4032], ["O", 0.016, 0.4941, 0.9194], ["O", 0.6348, 0.1349, 0.9818], ["O", 0.8697, 0.4479, 0.7165], ["Al", 0.3037, 0.7311, 0.6702], ["O", 0.7651, 0.2782, 0.4374], ["Ba", 0.0506, 0.0771, 0.892], ["O", 0.9559, 0.9199, 0.4228], ["Ba", 0.516, 0.9116, 0.4656], ["O", 0.5214, 0.8413, 0.7861], ["Ba", 0.2714, 0.4081, 0.7591], ["O", 0.8552, 0.3309, 0.9811], ["O", 0.8214, 0.3626, 0.8206], ["Ba", 0.1108, 0.9989, 0.4697], ["O", 0.0883, 0.7774, 0.4966], ["O", 0.1856, 0.058, 0.5346], ["O", 0.4763, 0.7507, 0.9644], ["Ba", 0.2529, 0.4871, 0.4477], ["Al", 0.6586, 0.132, 0.8265], ["Al", 0.0998, 0.3214, 0.8445], ["Al", 0.8221, 0.7684, 0.6046], ["O", 0.7209, 0.7948, 0.445], ["O", 0.3945, 0.858, 0.8589], ["O", 0.8017, 0.0952, 0.7102], ["O", 0.1703, 0.6693, 0.6534], ["O", 0.2265, 0.3463, 0.8227], ["Ba", 0.4585, 0.1839, 0.6102], ["Al", 0.9523, 0.5402, 0.8792], ["Ba", 0.823, 0.7325, 0.7246], ["O", 0.733, 0.4095, 0.6239], ["O", 0.9867, 0.2505, 0.6972], ["Al", 0.065, 0.791, 0.8782], ["O", 0.7575, 0.0631, 0.7988], ["O", 0.9523, 0.8736, 0.8961], ["O", 0.1308, 0.8898, 0.8505], ["Ba", 0.4879, 0.5247, 0.9498], ["O", 0.8563, 0.7502, 0.6489], ["O", 0.1477, 0.6898, 0.9861], ["O", 0.0252, 0.4498, 0.8495], ["O", 0.2767, 0.4681, 0.9446], ["O", 0.7394, 0.1838, 0.8626], ["O", 0.2054, 0.4755, 0.5685], ["Al", 0.9404, 0.1022, 0.6932], ["Ba", 0.2901, 0.2246, 0.9314], ["O", 0.9808, 0.8072, 0.964], ["O", 0.8003, 0.9679, 0.9477], ["Al", 0.7221, 0.6051, 0.911], ["O", 0.4824, 0.4508, 0.7761], ["Ba", 0.4454, 0.852, 0.6087], ["O", 0.5256, 0.7299, 0.5095], ["Ba", 0.9461, 0.5453, 0.7932], ["Ba", 0.9405, 0.7069, 0.454], ["O", 0.0424, 0.0075, 0.71], ["O", 0.7392, 0.4262, 0.5456], ["O", 0.5486, 0.0307, 0.834], ["Ba", 0.7274, 0.812, 0.5332], ["Al", 0.5398, 0.3169, 0.765], ["O", 0.9922, 0.1531, 0.5013], ["Ba", 0.8826, 0.0836, 0.5752], ["O", 0.3, 0.265, 0.4352], ["O", 0.0385, 0.7188, 0.7138], ["Ba", 0.5782, 0.162, 0.5283], ["O", 0.1612, 0.7466, 0.9108], ["O", 0.8329, 0.6365, 0.5812], ["O", 0.8061, 0.5491, 0.8776], ["O", 0.0171, 0.498, 0.4292], ["O", 0.6659, 0.5543, 0.6983], ["Ba", 0.0954, 0.2202, 0.6364], ["O", 0.3001, 0.8778, 0.6635], ["Ba", 0.7112, 0.9529, 0.6595], ["Al", 0.4575, 0.9165, 0.8194], ["Al", 0.3864, 0.738, 0.5241], ["O", 0.9287, 0.0736, 0.6466], ["O", 0.4014, 0.9009, 0.4066], ["Al", 0.2226, 0.7536, 0.4805], ["O", 0.9969, 0.2099, 0.8376], ["O", 0.7088, 0.5052, 0.9467], ["O", 0.3203, 0.9798, 0.8086], ["Al", 0.7281, 0.4756, 0.7321], ["Ba", 0.3718, 0.185, 0.8212], ["O", 0.3146, 0.8623, 0.5025], ["O", 0.5289, 0.3726, 0.5833], ["O", 0.0143, 0.6649, 0.8611], ["Ba", 0.2671, 0.4739, 0.6372], ["O", 0.119, 0.0913, 0.4071], ["Ba", 0.2115, 0.5422, 0.8835], ["O", 0.9051, 0.2862, 0.8989], ["O", 0.0688, 0.2562, 0.956], ["O", 0.5883, 0.0622, 0.4161], ["O", 0.201, 0.2799, 0.5021], ["Ba", 0.547, 0.8287, 0.9055], ["O", 0.5869, 0.2471, 0.805], ["O", 0.9067, 0.8664, 0.5815], ["Ba", 0.1112, 0.6842, 0.5623], ["O", 0.2159, 0.7302, 0.4354], ["O", 0.278, 0.6652, 0.713], ["Ba", 0.1126, 0.8676, 0.7581], ["Al", 0.0253, 0.3455, 0.9191], ["Al", 0.0077, 0.3863, 0.7175], ["O", 0.3009, 0.6398, 0.4984], ["O", 0.6657, 0.3388, 0.7394], ["Ba", 0.9207, 0.3536, 0.4869], ["Al", 0.1139, 0.1883, 0.5274], ["Al", 0.2706, 0.946, 0.8525], ["O", 0.6748, 0.8102, 0.601], ["O", 0.4152, 0.6619, 0.6488], ["Al", 0.3223, 0.2309, 0.4807], ["O", 0.979, 0.4818, 0.544], ["Ba", 0.6161, 0.0092, 0.7498], ["Al", 0.6816, 0.356, 0.584], ["Al", 0.3214, 0.0077, 0.5249], ["O", 0.0489, 0.3784, 0.761], ["O", 0.4512, 0.4801, 0.4239], ["O", 0.8182, 0.6085, 0.5044], ["O", 0.9323, 0.8027, 0.7824], ["O", 0.3037, 0.2453, 0.6499], ["Ba", 0.8568, 0.8931, 0.8258], ["O", 0.6435, 0.8431, 0.7105], ["O", 0.1403, 0.3058, 0.8907], ["Al", 0.0731, 0.4068, 0.5725], ["O", 0.7646, 0.741, 0.9249], ["O", 0.5464, 0.1035, 0.6637], ["O", 0.2649, 0.0717, 0.8781], ["Al", 0.8671, 0.8434, 0.9331], ["O", 0.4825, 0.2977, 0.9555], ["Al", 0.138, 0.6258, 0.698], ["Ba", 0.359, 0.1018, 0.6967], ["Al", 0.8381, 0.5395, 0.546], ["Ba", 0.5249, 0.2729, 0.43], ["Ba", 0.9038, 0.5281, 0.6487], ["Ba", 0.8715, 0.2267, 0.7692], ["Ba", 0.0512, 0.8688, 0.6567], ["Al", 0.1332, 0.7972, 0.9516], ["O", 0.0508, 0.419, 0.6175], ["Ba", 0.7047, 0.264, 0.6754], ["O", 0.0652, 0.2572, 0.5649], ["O", 0.3423, 0.7247, 0.5664], ["O", 0.4281, 0.2288, 0.7492], ["O", 0.7379, 0.566, 0.7688], ["Al", 0.8638, 0.2699, 0.8536], ["O", 0.1977, 0.9308, 0.9587], ["Ba", 0.6457, 0.4804, 0.8251]]}, "definitions": "The barrier for holes is the channel's valence edge less the insulator's, and that for electrons is the insulator's conduction edge less the channel's. By our own rule, the glass's valence edge passes over one filled level for every 20 anions, which in oxides usually puts it 0.2 to 0.7 eV under the highest, and with nitrogen can put it further. Its conduction edge passes over up to as many empty levels that are spread over fewer than ten atoms.", "run_times": ["r²SCAN and HSE06 on the channel's crystal in our DFT code (8 atoms): 279 s on 16 vCPUs (AMD EPYC).", "melt, quench and vibrations of the glass with PET-MAD, 6 runs (99 atoms): 1,309 to 2,111 s each on 4 vCPUs (AMD EPYC).", "r²SCAN relaxation of the glass in our DFT code, 6 runs (99 atoms): 98 to 584 s each on 16 vCPUs (AMD EPYC).", "levels of the glass in our DFT code, once with HSE06 and twice with dielectric-dependent PBE0, 6 runs (99 atoms): 202 to 371 s each on 16 vCPUs (AMD EPYC).", "melt and quench of the insulator on the channel with PET-MAD, 10 runs (243 atoms): 943 to 1,547 s each on 16 vCPUs (AMD EPYC).", "r²SCAN relaxation of the stack in our DFT code, 10 runs (243 atoms): 413 to 947 s each on 16 vCPUs (AMD EPYC, Intel Xeon)."]}